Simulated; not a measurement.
{"formula": "Mg3RhPt2", "space_group": "P4/mmm", "property": "Bader charges", "method": {"name": "r²SCAN, with Bader's analysis of the density", "program": "our DFT code", "known_error": "In our tests on over 100 crystals, our DFT code's and VASP's mean charges of an element differed by 0.01 e in the median, and by about 0.3 e at most, in perchlorates, where our DFT code's match a calculation with all the electrons."}, "notes": ["A Bader charge is not an oxidation state: in a salt it's usually smaller, and in an alloy it also counts how the atoms share the space.", "Our own script averages the atoms' charges, and gives any maximum of the density on a bond between two like atoms of a non-metal or metalloid to those atoms.", "Electrons between the atoms, as in an electride, count as an atom's unless the density has a maximum there.", "The values leave out spin–orbit coupling."], "values": {"mean_charges_e": {"Mg": 1.61, "Rh": -1.58, "Pt": -1.63}, "mean_basin_volumes_Å3": {"Mg": 5.0, "Rh": 24.1, "Pt": 25.8}}, "structure": {"cell": {"a": 3.127, "c": 9.276}, "sites": [["Mg", "1a", 0, 0, 0], ["Mg", "2g", 0, 0, 0.3398], ["Rh", "1d", 0.5, 0.5, 0.5], ["Pt", "2h", 0.5, 0.5, 0.1688]], "relaxed_in": "r²SCAN", "starting_structure": "a calculated one from the Alexandria database"}, "ground_state": {"method": "r²SCAN", "program": "our DFT code", "energy_above_hull_meV_per_atom": 25, "magnetic_order": "none"}, "notes_on_the_results": {"notes": ["The remaining notes are on the crystal's structure and ground state.", "The crystal lies 25 meV per atom above another structure of this formula, one built by analogy with a form of Li₂Mg₃Rh, in space group P-3m1."]}, "run_times": {"this_property": ["Our DFT code, r²SCAN single point with Bader charges (6 atoms, 968 k-points): 30 s on 4 vCPUs (Intel Xeon)."]}}